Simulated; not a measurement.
{"formula": "K2CdPH", "space_group": "P2_1/m", "property": "orbital make-up of the electronic states", "method": {"name": "r²SCAN, with Löwdin's projections of the states", "program": "our DFT code", "known_error": "In our tests on 61 crystals, our DFT code and VASP agreed within 0.05 eV on a centre and 1 point on a share nine times in ten, but another choice of orbitals often changes a share by 10 to 60% of itself, and typically moves a centre by 0.1 eV, or by 0.3 for an early metal's d and 0.7 for a metal's p."}, "notes": ["Our DFT code projects the states on free atoms' orbitals, made orthogonal by Löwdin's method, and our own script averages over energy, so counts and shares are approximate.", "A shell's centre is the mean energy of the middle 80% of its filled states, over all its element's atoms, and its marks are the means around their 10% and 90% points. Its count includes its share of the bonds, so a formally empty shell has one too.", "In our tests against measurement (in arXiv:1505.05245 and arXiv:2007.11150), r²SCAN put the d states of Zn and Cd 1.6 to 3.2 eV too high.", "Energies are from the valence-band top, and states are counted down to −12 eV, or −17 for K 3p, Cd 4d and P 3p. A shell may have gaps between its marks, so its centre is a mean and needn't be a level. Weight in a distant band can pull a mark far out, and the centre too.", "The shares of the highest filled and the lowest empty state are means over any states that are degenerate with them. Those within 0.3 eV can differ, since a flatter band nearby can outweigh that state.", "The remaining notes are on the crystal's structure and ground state.", "The gap in r²SCAN is typically 20 to 30% too narrow, by our tests."], "caution": "Some of these results are doubtful; see the notes after them.", "values": {"filled_shells": {"K 3p": {"electrons_per_atom": 6.0, "centre_eV": -14.66, "lower_mark_eV": -14.8, "upper_mark_eV": -14.5}, "Cd 4d": {"electrons_per_atom": 10.0, "centre_eV": -8.33, "lower_mark_eV": -8.9, "upper_mark_eV": -7.8}, "P 3p": {"electrons_per_atom": 4.8, "centre_eV": -1.21, "lower_mark_eV": -3.5, "upper_mark_eV": -0.3}, "H 1s": {"electrons_per_atom": 1.6, "centre_eV": -3.2, "lower_mark_eV": -5.0, "upper_mark_eV": -1.0}}, "shares_within_0.3_eV_of_the_valence_band_top_percent": {"P 3p": 87, "Cd 4d": 3, "H 1s": 2, "the rest": 9}, "shares_within_0.3_eV_of_the_conduction_band_bottom_percent": {"P 3p": 9, "H 1s": 1, "the rest": 90}, "shares_of_the_highest_filled_state_percent": {"P 3p": 92, "Cd 4d": 3, "the rest": 5}, "shares_of_the_lowest_empty_state_percent": {"P 3p": 7, "the rest": 93}}, "structure": {"cell": {"a": 7.228, "b": 4.438, "c": 7.92, "beta": 107.62}, "sites": [["K", "2e", 0.1075, 0.25, 0.368], ["K", "2e", 0.2686, 0.25, 0.9543], ["Cd", "2e", 0.5612, 0.25, 0.6622], ["P", "2e", 0.6353, 0.25, 0.3341], ["H", "2e", 0.8217, 0.25, 0.8355]], "relaxed_in": "r²SCAN", "starting_structure": "a calculated one from the Alexandria database"}, "ground_state": {"method": "r²SCAN", "program": "our DFT code", "energy_above_hull_meV_per_atom": 2, "magnetic_order": "none"}, "notes_on_the_results": {"notes": ["The highest energy at which K 3p holds most of the states is −14.49 eV, and the next band begins 4.60 eV above that.", "The rest of the states lies in shells that aren't named, such as most elements' outer s, or in no orbital, as between the atoms. At the conduction-band bottom it is so large that the named shells are a poor description. Most metals' empty p shells aren't projected on, so their neighbours' counts and shares take in part of that weight."]}, "run_times": {"this_property": ["Our DFT code, r²SCAN single point with density of states (10 atoms, 96 k-points, 832-point k-mesh for the density of states): 19 s on 16 vCPUs (Intel Xeon)."]}}